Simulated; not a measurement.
{"formula": "NaNbN2", "space_group": "R-3m", "property": "effective masses", "method": {"name": "r²SCAN without spin–orbit coupling or phonons, as the bare bands' conductivity masses, averaged over each edge's carriers at 300 K", "program": "The DFT code and BoltzTraP2 26.3.1", "known_error": "In our tests against HSE06 with spin–orbit coupling, r²SCAN's mean masses were 8% off for the electrons of 12 semiconductors and 13% off for the holes of nine, which were mostly too light."}, "notes": ["A carrier's mass is the harmonic mean over directions.", "The distance to the next band is the least at one k-point, among the states within 0.1 eV of the edge.", "Coordinates of k are in the reciprocal axes of the conventional cell.", "The remaining notes are on the crystal's structure and ground state.", "A real form can lie above another if it is made at high pressure or temperature. DFT can also misrank two forms, as r²SCAN puts rutile above anatase, and hcp Co above bcc.", "The gap in r²SCAN is typically 20 to 30% too narrow, by our tests."], "values": {"electron_mass_mₑ": 0.69, "electron_masses_by_direction_mₑ": {"in the ab plane": 0.58, "along c": 1.1}, "electron_density_of_states_mass_mₑ": 1.6, "effective_density_of_conduction_states_at_300_K_per_cm3": 5.1e+19, "conduction_bottom_at": "zone-boundary point k = (0, 0.5, 1)", "distance_to_the_next_conduction_band_eV": 2.16, "hole_mass_mₑ": 0.4, "hole_masses_by_direction_mₑ": {"in the ab plane": 0.27, "along c": 15}, "hole_density_of_states_mass_mₑ": 1.4, "effective_density_of_valence_states_at_300_K_per_cm3": 4.3e+19, "valence_top_at": "Γ", "distance_to_the_next_valence_band_eV": 0.0}, "structure": {"cell": {"a": 3.126, "c": 16.883}, "sites": [["Na", "3a", 0, 0, 0], ["Nb", "3b", 0, 0, 0.5], ["N", "6c", 0, 0, 0.2312]], "relaxed_in": "r²SCAN", "starting_structure": "a calculated one from the Materials Project"}, "ground_state": {"method": "r²SCAN", "program": "dft", "energy_above_hull_meV_per_atom": 12, "magnetic_order": "none"}, "notes_on_the_results": {"notes": ["Two bands meet at the valence top.", "The remaining notes are on the crystal's structure and ground state.", "The crystal lies 12 meV per atom above another structure of this formula, one from our own calculations in space group P2/c."]}, "run_times": {"this_property": ["r²SCAN single point with band energies, 5 runs (4 atoms, 256 k-points): from 5 s (bands at 132 k-points) to 7 s (bands at 320 k-points) on 4 vCPUs (AMD EPYC), summing to 32 s.", "BoltzTraP2, band interpolation and Boltzmann transport (4 atoms, 4 bands, 627 irreducible k-points): 16 s on 4 vCPUs (AMD EPYC).", "Together these used 3.2 vCPU-minutes."]}}